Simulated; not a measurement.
{"material": "amorphous SiO₂", "defect": "interstitial O", "method": "These results are calculated by density functional theory, in the hybrid HSE06 unless a key names another functional. The film is modelled by 6 periodic cells, with no surface, which were chosen from 12 for a low energy, a wide gap and few dangling bonds. First the learned potential PET-MAD-S 1.6 quenched them from the melt at about 80 K/ps, with springs to keep hot anions from pairing. r²SCAN then aged each by keeping whichever of over 100 local disturbances lowered it, and r²SCAN+rVV10 relaxed it to zero stress. Plain r²SCAN then relaxed its atoms once more. Each site is a random hollow of a cell. The film only relaxes about the defect, and isn't melted or annealed with it. The search can move the defect by a bond or more, and to another place at each charge. Our plane-wave PAW DFT code relaxed each charge at fixed volume and spin, first in r²SCAN (500 eV) from distorted starts and from the neighbouring charges' structures, and then in HSE06 (450 eV) from the best of those, at the k-point (¼, ¼, ¼), with Γ too for the band edges. Spin–orbit coupling and zero-point motion are left out. Charged cells have Kumagai and Oba's correction, and vertical levels that of Gake et al., both in our own code, with the film's dielectric constants from perturbation theory in r²SCAN, at Γ in one to three of its cells.", "known_error": "In our tests, mostly on vacancies, H and main-group guests in oxides and nitrides, a site's thermodynamic level in HSE06 moved by 0.05 eV in VASP at the same structures (root mean square), by 0.2 in a cell four times as large, and by 0.2 with 60% more starts, which moved a mean of six sites by 0.1. Most hardly moved, and a few by 1 eV or more. Those starts moved HSE06's vertical levels by 0.4 eV, and formation energies in both HSE06 and r²SCAN by 0.2, apart from two sites in Si₃N₄. Where we compared them, HSE06's gaps of such cells lay from about 1.5 eV under measured ones (SiO₂ and AlN) to about 1 over (Nb₂O₅), so whether a level near an edge is in a real film's gap isn't settled.", "check_against_measurements": "In HSE06, eleven vertical levels in amorphous oxides were 0.9 eV from measured absorption, photoemission and detrapping energies (root mean square), which misses our bar of 0.6, though an absorption also has the attraction that these leave out. The error in a change was 1.2 eV, against 2.1 for predicting none. HSE06's thermodynamic levels in two silicate glasses failed against redox potentials in melts: under 80% of pairs were in order, and changes were worse than predicting none. A melt compensates each charge and these cells don't, and the errors follow the defect's charge, by about 1 eV for each unit.", "warnings": ["Some of these results are doubtful; see the notes after them."], "definitions": "A level is the Fermi level at which two relaxed charges are equal in energy, whatever barrier lies between them. A vertical level keeps the atoms of its first charge, and has no attraction between electron and hole. Each method's edges are its own highest filled and lowest empty levels of the same cell with nothing added. They can be tail states, and they and the film's own traps can lie on the miscoordinated atoms that a fast quench leaves. U is the level at which a charge gains an electron less that at which it loses one. It is given only at sites where every carrier is on or beside the defect, so its mean needn't be the difference of the mean levels. A carrier counts as spread if under about half of it lies in a sphere of 15 atoms' volume. So small a cell can't hold a shallow, hydrogen-like state. A state with no unpaired electron is spin-restricted. Each method has its own state of each charge, which is the lowest that it found, except that one with a spread carrier has to be 0.7 eV lower to count, and one with a carrier trapped elsewhere 0.5 eV. Charges that weren't tried can be lower, as the film itself can trap further carriers. A bond is any contact within 0.45 Å of the covalent radii's sum that no third atom bridges at over 80°. Formation energies have the Fermi level at the method's own valence edge, and exchange atoms with O₂ molecules. They leave out what the glass itself gained, where undoing the defect shows a gain.", "charges_tried": ["+1", "0", "−1", "−2"], "sites": 6, "levels": [{"charges": "+1/0", "above_valence_edge_in_hse06_ev": {"mean": 1.04, "standard_deviation": 0.11, "sites": 6}, "below_conduction_edge_in_hse06_ev": {"mean": 6.45, "standard_deviation": 0.11, "sites": 6}, "above_valence_edge_by_site_in_hse06_ev": [1.07, 1.17, 0.85, 0.97, 1.13, 1.04], "above_valence_edge_in_r2scan_ev": {"mean": 0.18, "standard_deviation": 0.11, "sites": 6}}, {"charges": "0/−1", "above_valence_edge_in_hse06_ev": {"mean": 4.18, "standard_deviation": 0.19, "sites": 6}, "below_conduction_edge_in_hse06_ev": {"mean": 3.31, "standard_deviation": 0.2, "sites": 6}, "above_valence_edge_by_site_in_hse06_ev": [4.04, 4.22, 3.93, 4.31, 4.14, 4.45], "above_valence_edge_in_r2scan_ev": {"mean": 3.12, "standard_deviation": 0.2, "sites": 6}}, {"charges": "−1/−2", "above_valence_edge_in_hse06_ev": {"mean": 4.56, "standard_deviation": 0.44, "sites": 6}, "below_conduction_edge_in_hse06_ev": {"mean": 2.93, "standard_deviation": 0.42, "sites": 6}, "above_valence_edge_by_site_in_hse06_ev": [4.72, 4.69, 4.98, 4.84, 3.77, 4.35], "above_valence_edge_in_r2scan_ev": {"mean": 3.68, "standard_deviation": 0.45, "sites": 6}}, {"charges": "0/−2", "above_valence_edge_in_hse06_ev": {"mean": 4.37, "standard_deviation": 0.21, "sites": 6}, "below_conduction_edge_in_hse06_ev": {"mean": 3.12, "standard_deviation": 0.2, "sites": 6}, "above_valence_edge_by_site_in_hse06_ev": [4.38, 4.45, 4.45, 4.57, 3.95, 4.4], "above_valence_edge_in_r2scan_ev": {"mean": 3.4, "standard_deviation": 0.22, "sites": 6}}], "vertical_levels": [{"from_charge": "+1", "to_charge": "0", "above_valence_edge_in_hse06_ev": {"mean": 2.95, "standard_deviation": 0.06, "sites": 6}, "below_conduction_edge_in_hse06_ev": {"mean": 4.54, "standard_deviation": 0.06, "sites": 6}, "above_valence_edge_by_site_in_hse06_ev": [2.99, 3.01, 2.84, 2.93, 3.0, 2.94]}, {"from_charge": "0", "to_charge": "+1", "above_valence_edge_in_hse06_ev": {"mean": -0.3, "standard_deviation": 0.04, "sites": 5}, "below_conduction_edge_in_hse06_ev": {"mean": 7.79, "standard_deviation": 0.04, "sites": 5}, "above_valence_edge_by_site_in_hse06_ev": [-0.25, -0.29, null, -0.29, -0.29, -0.37], "notes_on_hse06": ["At 5 of the 6 sites it lies within the valence band.", "At 1 of the 6 sites there is no value, as a carrier lay away from the defect, the orbital nearest the gap wasn't the defect's, the changed state wasn't found on it, or a calculation failed. The mean leaves such sites out."]}, {"from_charge": "−1", "to_charge": "0", "above_valence_edge_in_hse06_ev": {"mean": 0.96, "standard_deviation": 0.22, "sites": 6}, "below_conduction_edge_in_hse06_ev": {"mean": 6.54, "standard_deviation": 0.22, "sites": 6}, "above_valence_edge_by_site_in_hse06_ev": [0.95, 0.85, 0.69, 1.2, 0.81, 1.23]}, {"from_charge": "−1", "to_charge": "−2", "above_valence_edge_in_hse06_ev": {"mean": 7.62, "standard_deviation": 0.29, "sites": 6}, "below_conduction_edge_in_hse06_ev": {"mean": -0.12, "standard_deviation": 0.28, "sites": 6}, "above_valence_edge_by_site_in_hse06_ev": [7.56, 7.88, 7.2, 7.83, 7.37, 7.87], "notes_on_hse06": ["At 3 of the 6 sites it lies within the conduction band."]}, {"from_charge": "−2", "to_charge": "−1", "above_valence_edge_in_hse06_ev": {"mean": 2.41, "standard_deviation": 0.52, "sites": 6}, "below_conduction_edge_in_hse06_ev": {"mean": 5.09, "standard_deviation": 0.51, "sites": 6}, "above_valence_edge_by_site_in_hse06_ev": [2.66, 2.45, 2.83, 2.96, 1.69, 1.85]}], "u_by_charge_in_hse06_ev": {"0": {"mean": 3.14, "standard_deviation": 0.18, "sites": 6}, "−1": {"mean": 0.38, "standard_deviation": 0.52, "sites": 6}}, "states_in_hse06": [{"charge": "+1", "sites_by_where_its_carriers_lie": {"on or beside the defect": 6}, "sites_where_it_is_the_lowest_of_the_charges_tried_somewhere_in_the_gap": 6, "sites_by_unpaired_electrons": {"1": 6}, "sites_by_element_with_most_spin": {"O": 6}, "sites_with_a_new_bond_between_anions": {"O–O": 6}, "formation_energy_in_hse06_ev": {"mean": 0.17, "standard_deviation": 0.42, "sites": 6}, "formation_energy_in_r2scan_ev": {"mean": 0.94, "standard_deviation": 0.41, "sites": 6}}, {"charge": "0", "sites_by_where_its_carriers_lie": {"on or beside the defect": 6}, "sites_where_it_is_the_lowest_of_the_charges_tried_somewhere_in_the_gap": 6, "sites_by_unpaired_electrons": {"0": 6}, "sites_with_a_new_bond_between_anions": {"O–O": 6}, "formation_energy_in_hse06_ev": {"mean": 1.21, "standard_deviation": 0.38, "sites": 6}, "formation_energy_in_r2scan_ev": {"mean": 1.13, "standard_deviation": 0.37, "sites": 6}}, {"charge": "−1", "sites_by_where_its_carriers_lie": {"on or beside the defect": 6}, "sites_where_it_is_the_lowest_of_the_charges_tried_somewhere_in_the_gap": 4, "sites_by_unpaired_electrons": {"1": 6}, "sites_by_element_with_most_spin": {"O": 6}, "formation_energy_in_hse06_ev": {"mean": 5.39, "standard_deviation": 0.34, "sites": 6}, "formation_energy_in_r2scan_ev": {"mean": 4.25, "standard_deviation": 0.35, "sites": 6}}, {"charge": "−2", "sites_where_it_is_the_lowest_of_the_charges_tried_somewhere_in_the_gap": 6, "sites_by_unpaired_electrons": {"0": 6}, "formation_energy_in_hse06_ev": {"mean": 9.94, "standard_deviation": 0.7, "sites": 6}, "formation_energy_in_r2scan_ev": {"mean": 7.93, "standard_deviation": 0.71, "sites": 6}}], "film": {"cells": 6, "atoms_in_a_cell": {"O": 72, "Si": 36}, "atoms_of_all_its_cells_by_number_of_bonds_in_r2scan": {"O": {"2": 432}, "Si": {"4": 216}}, "density_in_r2scan_rvv10_g_per_cm3": 2.26, "static_dielectric_constant_in_r2scan": 3.8, "electronic_dielectric_constant_in_r2scan": 2.14, "gap_in_hse06_ev": 7.49, "gap_in_r2scan_ev": 6.37, "cells_found_to_trap_one_hole_stably_with_nothing_added_in_hse06": "2 of 6", "cells_found_to_trap_one_electron_stably_with_nothing_added_in_hse06": "1 of 6"}, "notes_on_the_results": {"warnings": ["HSE06 often shares a hole between two O in silica, as at five of our six sites of Al there, where spin resonance finds it on one."]}, "run_times": ["a batch of r²SCAN relaxations in our DFT code, 183 runs (108 to 109 atoms): 15 to 1,595 s each on 16 vCPUs (AMD EPYC, Intel Xeon).", "a batch of r²SCAN single points in our DFT code, 6 runs (108 atoms): 9 to 12 s each on 16 vCPUs (AMD EPYC).", "a batch of HSE06 relaxations in our DFT code, 50 runs (2 to 109 atoms): 22 to 757 s each on 16 vCPUs (AMD EPYC, Intel Xeon).", "a batch of HSE06 single points in our DFT code, 12 runs (108 to 109 atoms): 28 to 5,287 s each on 16 vCPUs (AMD EPYC)."]}